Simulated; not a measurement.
{"step": "Ru(tmm)(CO)3* → Ru(tmm)(CO)2* + CO*", "covered_by": "tmm*, 3 in the cell, or 1.9 a nm²", "abbreviations": {"tmm": "trimethylenemethane, C4H6"}, "face": "Ru(0001)", "about": "Part of a network of reactions for the thermal atomic layer deposition of Ru on itself. The slab was cut from the crystal at rev-vdW-DF2's lattice (a = 2.711, c = 4.276 Å), and is 6.4 Å thick, with its lowest 50% of atoms held. In rev-vdW-DF2's tests of this slab with Cl, CO and an adatom, a finer k-mesh than the energies' moved an energy of adsorption by up to 0.01 eV (0.5%), a wider cell (where the site was the same) by 0.01 eV (0.6%), and more held layers by 0.07 eV (3.3%), where the percentages are of those energies' mean size.", "method": "Plane-wave PAW DFT in our DFT code. rev-vdW-DF2 made the structures and vibrations, from starts that learned potentials proposed, and r²SCAN+rVV10, optB88-vdW and RPBE are single points on those structures. optB88-vdW is close kin to rev-vdW-DF2, so their agreement shows little. RPBE has no dispersion, so it binds large fragments too weakly, to the slab and to each other. A star marks what is adsorbed. Energies are electronic, with no zero-point energy unless they say so. PET-MAD ran with D3 dispersion. The slab is Ru100, with its lowest 50 atoms held, in a cell of 1.59 nm² by 25 Å, with a dipole correction. Its k-mesh is 2×2 shifted for structures and 3×3 shifted for energies, which are extrapolated from a Gaussian smearing of 0.2 eV. Each energy had a search for lower electronic states. rev-vdW-DF2's also tested for a magnet, and the other methods have spin only where it found one. In a bond or a structure the slab's atoms are marked (s) and the layer's (l), and z is from the slab's highest atom under the layer alone. Atoms count as bonded within 1.22 times the sum of their covalent radii plus 0.1 Å, and hollows of different stacking aren't told apart. Wavenumbers are with the slab held still, so by the reduced mass the stretch of a bond to one of its atoms is too low, by up to about half where that atom is much the lighter. The layer is held still too, so the stretch of a heavy atom's bond to one of its light atoms can be several times too low. The layer's copies are spectators, and whatever the equation names is added to them. Every structure has that same count, which stay whole on the slab but are arranged anew, and its energy is taken against the layer alone, as its own search arranged it, which needn't be the lowest way. What is added can squeeze the spectators into the rest of a small cell, which can cost more than on a wide face at this coverage. Only a metal atom that is added, bare or in a complex, may bond to spectators, and not if one of its ligands is their like. Any other bond to one counts as another species, and so as another step. Whether such a layer would form, or last at a process's temperature, isn't tested here. Each reactant and product is at its lowest found, in a cell of its own with the whole layer. But Ru(tmm)(CO)3* was sought by landing the free molecule, so a lower form may lie behind a barrier. A path may pass through such a form, and the values still count from the given one.", "the_layer_alone_in_rev-vdW-DF2": {"copies_by_their_bonds": {"C to 1 Ru (×3)": 3}}, "search": "The learned potential PET-MAD began 18 scans and 40 guesses with the bonds half made, tried tops in 64 further arrangements of the spectators, and refined the lowest. DFT tried 3 of its lowest paths, and a lower one may exist. Moves between sites, of the spectators too, are taken to be faster than the step.", "known_errors": ["Against 15 barriers of small molecules on Ru, Rh, Ir and NiAl, derived from measurements (three are those of functionals that match molecular beams, one of them RPBE), the mean absolute error was 0.41 eV (46% of the mean size) in rev-vdW-DF2, 0.50 (55%) in r²SCAN+rVV10, 0.35 (39%) in optB88-vdW and 0.16 (18%) in RPBE. On average rev-vdW-DF2 put the 7 from the gas 0.56 eV (77%) too low, the 5 splittings on the surface 0.29 eV (31%) too low and the 3 recombinations 0.28 eV (22%) too high. In rev-vdW-DF2, 29 differences between them of over 0.2 eV (0.87 on average) were 58% off, and 86% had the right sign. So rev-vdW-DF2 missed our pass mark (0.2 eV and 25%, with differences under 50% off and 85% right in sign). RPBE met it. Trends between faces are barely tested. No measured case had a halogen, a precursor or a large ligand, or was on Mo or a silicide.", "In all 26 whole reactions that were checked against tabulated enthalpies (of metal halides, carbonyls and RuO₄), all four methods put the way from the gaseous precursor to the film too far uphill, by a mean 1.6 to 1.9 eV a molecule (47% to 57% of the mean size). Their spread doesn't show this error, and how it's shared among the steps is unknown.", "That check is of clean faces. Among spectators only two values were checked, water's binding among O on Ru and CO's barrier to burning among O on Rh (with 0.44 of a layer, against the measured 0.5), and the mean absolute error was 0.18 eV (20% of the mean size) in rev-vdW-DF2, 0.33 (37%) in r²SCAN+rVV10, 0.18 (21%) in optB88-vdW and 0.27 (30%) in RPBE. These are too few for a pass.", "A lower arrangement may exist. A fragment that is no step's reactant has seldom had such a start.", "Of 161 random states and tops on covered faces, a search twice as long from another seed found one lower by over 0.1 eV for 29 (18%), by 1.12 eV at most, and only a higher one for 25. It found one for 1 of the 2 that had none.", "In 14 random cases with no spin in the narrower cells, VASP's r²SCAN+rVV10 gave the saddles' heights over their two ends within 0.008 eV of this program's on average (1.0% of their mean size), and 0.04 eV at worst."], "outcome": "The top is a saddle that was converged on DFT's forces, with a negative curvature along its mode. DFT relaxations from its two sides gave the structures before and after it. Those could stop at 0.05 eV/Å, so either may be a shelf and no true minimum.", "top_above_the_reactants_eV": {"covered": {"rev-vdW-DF2": 0.11, "r²SCAN+rVV10": 0.09, "optB88-vdW": 0.09, "RPBE": 0.03, "range": "0.08 eV, of values near zero (0.02 eV without RPBE)"}, "clean": {"rev-vdW-DF2": 0.26, "r²SCAN+rVV10": 0.28, "optB88-vdW": 0.24, "RPBE": 0.3}}, "top_above_the_free_molecule_eV": {"covered": {"rev-vdW-DF2": -3.09, "r²SCAN+rVV10": -3.7, "optB88-vdW": -2.94, "RPBE": -0.12, "range": "3.58 eV, 145% of their mean size (0.76 eV without RPBE)", "signs": "agree"}, "clean": {"rev-vdW-DF2": -3.14, "r²SCAN+rVV10": -3.71, "optB88-vdW": -2.98, "RPBE": -0.78}}, "rise_of_the_top_from_the_clean_face_eV": {"rev-vdW-DF2": 0.05, "r²SCAN+rVV10": 0.01, "optB88-vdW": 0.04, "RPBE": 0.65, "range": "0.64 eV, 341% of their mean size (0.04 eV without RPBE)", "signs": "too near zero to tell"}, "entrance": "PET-MAD pressed the molecule through the layer onto the slab and lifted it off in several ways, and DFT relaxed only the highest point of the lowest one or two, with the height of its centre held and springs that keep its bonds from stretching far, which can raise it. A point whose layer then moved by over 0.8 Å is passed over, so the easiest way in may be lower. It lay 4.1 Å from the slab, and at -0.27 eV against the free molecule in rev-vdW-DF2. So no clear barrier over the gas was seen, but the potential may hide one further in.", "rates": {"about": "By transition-state theory, at kT/h over the highest in free energy of the top and the two sides, with no tunnelling, diffusion or count of equivalent paths. Where two fragments meet, a constant is per site, and is to be multiplied by both coverages. The adsorbate's atoms vibrate harmonically on a rigid slab, with imaginary modes and those under 50 cm⁻¹ raised to that, which understates the entropy of what is loosely bound. They leave out the layer's own vibrations and the entropy of its arrangements. The products apart have no energy here, so no rise to them is counted.", "°C": [200, 300, 400], "forward": {"rev-vdW-DF2_zero_point_change_to_the_top_eV": 0.0, "rev-vdW-DF2_prefactor_over_the_top_at_300_°C_per_s": "4.2e+12", "log10_rate_constant_per_s": {"rev-vdW-DF2": [11.4, 11.7, 11.8], "r²SCAN+rVV10": [11.7, 11.8, 12.0], "optB88-vdW": [11.7, 11.8, 12.0], "RPBE": [12.3, 12.4, 12.4], "range": [0.9, 0.7, 0.6], "range_without_RPBE": [0.3, 0.1, 0.2]}}, "from_the_gas": {"about": "Of an ideal gas that is trapped at every collision, and then either leaves or takes this step, on 15 sites a nm². It assumes a free way to where the path begins, which may be a ready hole in the layer, so the real chance may be orders of magnitude lower.", "collisions_per_site_and_s_at_10_Pa": [5200.0, 4700.0, 4400.0], "log10_chance_per_collision_if_the_way_in_is_free": {"rev-vdW-DF2": [0.0, 0.0, 0.0], "r²SCAN+rVV10": [0.0, 0.0, 0.0], "optB88-vdW": [0.0, 0.0, 0.0], "RPBE": [-4.2, -4.5, -4.7], "range": [4.2, 4.5, 4.7], "range_without_RPBE": [0.0, 0.0, 0.0]}}}, "in_rev-vdW-DF2": {"apart": {"Ru(tmm)(CO)3*": "Ru to 3 Ru; C to 2 Ru; C to 3 Ru; O to 1 Ru; C to 1 Ru"}, "along_the_path": {"before": {"eV_against_the_top_on_the_structures_mesh": -0.08, "parting_Ru1–C16_Å": 2.2, "bonded": "Ru to 3 Ru; C to 3 Ru; H to 1 Ru; C to 1 Ru (×2); O to 1 Ru"}, "top": {"eV_against_the_top_on_the_structures_mesh": 0.0, "parting_Ru1–C16_Å": 2.86, "bonded": "Ru to 3 Ru; C to 3 Ru; H to 1 Ru; C to 1 Ru; O to 1 Ru; C to 2 Ru"}, "after": {"eV_against_the_top_on_the_structures_mesh": -0.07, "parting_Ru1–C16_Å": 3.3, "bonded": "Ru to 3 Ru; C to 3 Ru (×2); C to 1 Ru; O to 1 Ru"}}, "at_the_top": {"bonds_to_the_slab_Å": {"Ru1–Ru(s)": [2.62, 2.77, 2.83], "C9–Ru(s)": [2.17, 2.4, 2.47], "H11–Ru(s)": [2.01], "C14–Ru(s)": [2.01], "O15–Ru(s)": [2.28], "C16–Ru(s)": [1.9, 2.51]}, "own_bonds_Å": {"Ru1–C2": 2.24, "Ru1–C5": 2.21, "C2–C5": 1.43, "Ru1–C6": 2.18, "C5–C6": 1.44, "C5–C9": 1.49, "C9–H11": 1.14, "Ru1–C12": 1.88, "C12–O13": 1.16, "Ru1–C14": 1.99, "C14–O15": 1.24, "C16–O17": 1.18}, "bader_charge_e": -1.12, "bader_charges_e": {"Ru1": 0.59, "C2": -0.13, "C5": -0.06, "C6": -0.13, "C9": -0.26, "C12": 0.93, "O13": -1.12, "C14": 0.52, "O15": -1.13, "C16": 0.7, "O17": -1.13}, "work_function_eV": {"the_layer_alone": 4.32, "with_it": 4.49}, "wavenumbers_cm-1": "81i 52 64 70 82 91 117 144 158 171 209 237 274 342 361 369 374 380 412 421 436 442 464 485 499 558 604 650 732 765 822 884 914 943 987 1109 1167 1214 1295 1329 1424 1441 1483 1784 1963 2512 2604 2998 3024 3089 3110", "to_the_nearest_spectators_Å": ["H11–H(l) 2.17", "O15–H(l) 2.37", "C14–H(l) 2.45"], "structure_Å": "Ru1 0.00 0.00 2.26; C2 1.26 1.50 3.35; H3 1.26 1.22 4.41; H4 2.24 1.72 2.93; C5 0.10 2.14 2.82; C6 -1.14 1.56 3.27; H7 -1.25 1.32 4.33; H8 -2.07 1.90 2.78; C9 0.18 3.18 1.75; H10 1.09 3.82 1.95; H11 -0.71 3.87 1.90; C12 0.27 -1.08 3.78; O13 0.42 -1.77 4.70; C14 -1.29 -1.44 1.76; O15 -1.93 -2.43 2.13; C16 2.61 -1.03 1.71; O17 3.17 -1.25 2.73; Ru(s) -1.14 -0.56 -0.04; Ru(s) 1.66 -0.61 0.12; Ru(s) 0.23 1.79 0.08; Ru(s) -1.11 4.08 -0.06; Ru(s) 1.58 4.08 -0.07; Ru(s) -2.45 -2.93 -0.04; Ru(s) 4.32 -0.57 -0.06; H(l) -1.53 5.78 2.54; H(l) -1.18 -4.63 2.59; H(l) -3.41 -0.58 2.62"}}, "notes": ["On the clean face, the saddle's mode hardly changes the reacting Ru–C distance, so it's mainly another motion, such as a turn, a slide or an approach to the slab."], "doubts": ["Some of these results are doubtful; see the notes after them."], "notes_on_the_results": {"doubts": ["In rev-vdW-DF2 1 of 5 starts of Ru(tmm)(CO)3* on the clean face didn't stay as they were. The lowest of those became Ru(tmm)(CO)2* + CO*, 0.20 eV below the given state, which may be short-lived."]}, "run_times": ["a search for a fragment's layers with the learned potential PET-MAD (180 atoms): 4,801 s on 16 vCPUs (Intel Xeon).", "anneals by molecular dynamics, and relaxations with a learned potential, and not DFT (130 atoms): 103 s on one shared H100.", "relaxations with a learned potential, and not DFT (130 atoms): 1 s on one shared H100.", "rev-vdW-DF2 relaxation of a slab in our DFT code, 4 runs (130 atoms): 121 to 221 s each on 16 vCPUs (AMD EPYC).", "rev-vdW-DF2 single point on a slab in our DFT code, with a search for lower electronic states, 3 runs (130 to 147 atoms): 81 to 1,464 s each on 16 vCPUs (AMD EPYC, Intel Xeon).", "a search for a fragment's poses with the learned potential PET-MAD (117 atoms): 906 s on 16 vCPUs (AMD EPYC).", "a search for a step's saddles with the learned potential PET-MAD, 3 runs (117 to 147 atoms): 899 to 2,734 s each on 16 vCPUs (AMD EPYC).", "a search for a fragment's poses among spectators with the learned potential PET-MAD (147 atoms): 1,810 s on 16 vCPUs (Intel Xeon).", "rev-vdW-DF2 search for a saddle and its ends in our DFT code, with the learned potential PET-MAD choosing the steps (147 atoms): 3,971 s on 16 vCPUs (Intel Xeon).", "r²SCAN+rVV10 single point on a slab in our DFT code, with a search for lower electronic states, 2 runs (130 to 147 atoms): 413 to 1,021 s each on 16 vCPUs (AMD EPYC, Intel Xeon).", "optB88-vdW single point on a slab in our DFT code, with a search for lower electronic states, 2 runs (130 to 147 atoms): 166 to 394 s each on 16 vCPUs (AMD EPYC, Intel Xeon).", "RPBE single point on a slab in our DFT code, with a search for lower electronic states, 2 runs (130 to 147 atoms): 96 to 141 s each on 16 vCPUs (AMD EPYC, Intel Xeon).", "rev-vdW-DF2 force constants of an adsorbate by finite differences in our DFT code, 3 runs (147 atoms): 1,033 to 4,616 s each on 16 vCPUs (AMD EPYC, Intel Xeon)."]}